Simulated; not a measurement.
{"series": "MoO2F* → MoO2* + F* on Mo(110)", "what_changes": "the layer that covers the face", "about": "These values are gathered from the members' own records, and the series may have further members that aren't given here. A pair of members is compared in the methods that have both. The methods disagree on it if two put it in opposite orders, each by more than any stated margin, and it's otherwise too close to tell if one is within that margin. Signs are counted likewise. A percentage is null where the mean size is within the margin. Agreement between methods doesn't show that they're right.", "quantities": [{"quantity": "the top above the reactants, in eV", "methods_and_checks": ["Plane-wave PAW DFT. rev-vdW-DF2 made the structures and vibrations, from starts that learned potentials proposed, and r²SCAN+rVV10, optB88-vdW and RPBE are single points on those structures. optB88-vdW is close kin to rev-vdW-DF2, so their agreement shows little. RPBE has no dispersion, so it binds large fragments too weakly, to the slab and to each other. A star marks what is adsorbed. Energies are electronic, with no zero-point energy unless they say so. PET-MAD ran with D3 dispersion. A covered cell keeps its whole layer, and no barrier to getting through that is counted. Against 15 barriers of small molecules on Ru, Rh, Ir and NiAl, derived from measurements (three are those of functionals that match molecular beams, one of them RPBE), the mean absolute error was 0.41 eV (46% of the mean size) in rev-vdW-DF2, 0.50 (55%) in r²SCAN+rVV10, 0.35 (39%) in optB88-vdW and 0.16 (18%) in RPBE. On average rev-vdW-DF2 put the 7 from the gas 0.56 eV (77%) too low, the 5 splittings on the surface 0.29 eV (31%) too low and the 3 recombinations 0.28 eV (22%) too high. In rev-vdW-DF2, 29 differences between them of over 0.2 eV (0.87 on average) were 58% off, and 86% had the right sign. So rev-vdW-DF2 missed our pass mark (0.2 eV and 25%, with differences under 50% off and 85% right in sign). RPBE met it. Trends between faces are barely tested. No measured case had a halogen, a precursor or a large ligand, or was on Mo or a silicide. That check is of clean faces. Among spectators only two values were checked, water's binding among O on Ru and CO's barrier to burning among O on Rh (with 0.44 of a layer, against the measured 0.5), and the mean absolute error was 0.18 eV (20% of the mean size) in rev-vdW-DF2, 0.33 (37%) in r²SCAN+rVV10, 0.18 (21%) in optB88-vdW and 0.27 (30%) in RPBE. These are too few for a pass."], "members": [{"member": "none", "rev-vdW-DF2": 0.65, "r²SCAN+rVV10": 0.64, "optB88-vdW": 0.62, "RPBE": 0.79}, {"member": "C*, 8 in the cell, or 7.1 a nm²", "note": "The reactants are still whole on both sides of this saddle, so it only changes how they're bound. Its own record lists doubts. ", "rev-vdW-DF2": 0.58, "r²SCAN+rVV10": 0.56, "optB88-vdW": 0.66, "RPBE": 0.92}, {"member": "O*, 12 in the cell, or 10.7 a nm²", "note": "Its own record lists doubts. ", "rev-vdW-DF2": 2.2, "r²SCAN+rVV10": 2.25, "optB88-vdW": 2.11, "RPBE": 2.58}, {"member": "Si*, 19 in the cell, or 16.9 a nm²", "note": "Its own record lists doubts. ", "rev-vdW-DF2": 0.65, "r²SCAN+rVV10": 0.88, "optB88-vdW": 0.76, "RPBE": 0.4}], "agreement": {"margin": 0.05, "all methods but RPBE": {"on_each_member's_sign": {"agree": 4, "disagree": 0}, "on_each_pair's_order": {"agree": 4, "disagree": 0, "too_close_to_tell": 2}}, "all methods": {"on_each_member's_sign": {"agree": 4, "disagree": 0}, "on_each_pair's_order": {"agree": 3, "disagree": 3}}, "r²SCAN+rVV10 against rev-vdW-DF2": {"on_each_member's_sign": {"agree": 4, "disagree": 0}, "on_each_pair's_order": {"agree": 5, "disagree": 0, "too_close_to_tell": 1}, "mean_difference": 0.0625, "mean_absolute_difference_as_percent_of_the_mean_size": 7.6, "mean_absolute_difference_in_changes_between_members_as_percent_of_their_mean_size": 16.7}, "optB88-vdW against rev-vdW-DF2": {"on_each_member's_sign": {"agree": 4, "disagree": 0}, "on_each_pair's_order": {"agree": 4, "disagree": 0, "too_close_to_tell": 2}, "mean_difference": 0.0175, "mean_absolute_difference_as_percent_of_the_mean_size": 7.6, "mean_absolute_difference_in_changes_between_members_as_percent_of_their_mean_size": 14.6}, "RPBE against rev-vdW-DF2": {"on_each_member's_sign": {"agree": 4, "disagree": 0}, "on_each_pair's_order": {"agree": 3, "disagree": 2, "too_close_to_tell": 1}, "mean_difference": 0.152, "mean_absolute_difference_as_percent_of_the_mean_size": 27.2, "mean_absolute_difference_in_changes_between_members_as_percent_of_their_mean_size": 43.0}}}]}